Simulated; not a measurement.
{"formula": "NbVO4", "space_group": "Cmm2", "property": "electronic permittivity and Born charges", "method": {"name": "HSE06 perturbation theory, with the ions held, on the structure from r²SCAN+U (U = 1 eV on V), in its magnetic order and averaged over that order's domains", "program": "dft", "known_error": "In our tests of HSE06 on 15 magnetic insulators, beside four in which it gave no value or didn't finish, the electronic permittivity was typically 6% from the measured one, and no crystal's mean error was much over 10%, except in two compounds of Eu, whose values were 20 and 51% too high."}, "notes": ["The indices and the reflectance, at normal incidence, hold well below the gap and above the vibrations, and the polarisability is by Clausius and Mossotti's relation. A single permittivity is a mean over directions, and the single index and the reflectance follow from the mean electronic permittivity. The principal indices are listed lowest first, and the birefringence is their spread.", "Tensors have x along a and y in the plane of a and b, and a Born tensor is that of the atom at its site's listed position, with a row for each direction of the field. An element's sites are numbered in the structure's order.", "The structure's stability wasn't tested in HSE06.", "The remaining notes are on the crystal's structure and ground state.", "In our tests on oxides, the gap in r²SCAN with a U missed measured ones by 0.5 eV on average, and was about as often too wide as too narrow.", "r²SCAN+U can choose the wrong magnetic order, or give one to a crystal that really has none."], "caution": "Some of these results are doubtful; see the notes after them.", "values": {"electronic_permittivity": 5.55, "refractive_index": 2.36, "principal_refractive_indices": [2.141, 2.399, 2.514], "birefringence": 0.373, "reflectance_below_the_gap": 0.163, "electronic_polarisability_Å3_per_formula_unit": 9.62, "electronic_permittivity_tensor": [[6.32, 0, 0], [0, 4.59, 0], [0, 0, 5.75]], "born_charges_e": [{"site": "Nb", "mean": 6.87, "tensor": [[8.06, 0, 0], [0, 4.75, 0], [0, 0, 7.81]]}, {"site": "V", "mean": 4.15, "tensor": [[4.13, 0, 0], [0, 4.27, 0], [0, 0, 4.07]]}, {"site": "O1", "mean": -2.78, "tensor": [[-4.84, 0, 0.29], [0, -1.06, 0], [0.35, 0, -2.45]]}, {"site": "O2", "mean": -2.73, "tensor": [[-1.25, 0, 0], [0, -3.45, -0.48], [0, -0.43, -3.5]]}]}, "structure": {"cell": {"a": 6.504, "b": 6.677, "c": 3.077}, "sites": [["Nb", "2a", 0, 0, 0], ["V", "2b", 0, 0.5, 0.4561], ["O", "4d", 0.3003, 0, 0.9463], ["O", "4e", 0, 0.1953, 0.4558]], "relaxed_in": "r²SCAN+U (U = 1 eV on V)", "starting_structure": "a calculated one from the Materials Project"}, "ground_state": {"method": "r²SCAN+U", "program": "dft", "energy_above_hull_meV_per_atom": 34, "magnetic_order": "antiferromagnetic"}, "notes_on_the_results": {"notes": ["Where the gap without exact exchange is narrow or closed, as it is here, HSE06's electronic permittivity can be far off.", "The remaining notes are on the crystal's structure and ground state.", "The crystal lies 34 meV per atom above another structure of this formula, one from OQMD in space group C2/m."]}, "run_times": {"this_property": ["HSE06 single point (12 atoms, 60 k-points, spin-polarised): 3.8 min on 16 vCPUs (AMD EPYC).", "HSE06 DFPT permittivity and Born charges with their ground state (12 atoms, 60 k-points, 144-point k-mesh for the field's response in a reduced basis, 384-point k-mesh for the sum of the electric susceptibility, 24-point k-mesh for the exact exchange in that response, spin-polarised): 52 min on 32 vCPUs (AMD EPYC).", "Together these used 29 vCPU-hours."]}}